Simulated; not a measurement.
{"formula": "CaAu5In", "space_group": "I-4m2", "property": "orbital make-up of the electronic states", "method": {"name": "r²SCAN, with Löwdin's projections of the states", "program": "our DFT code", "known_error": "In our tests on 61 crystals, our DFT code and VASP agreed within 0.05 eV on a centre and 1 point on a share nine times in ten, but another choice of orbitals often changes a share by 10 to 60% of itself, and typically moves a centre by 0.1 eV, or by 0.3 for an early metal's d and 0.7 for a metal's p."}, "notes": ["Our DFT code projects the states on free atoms' orbitals, made orthogonal by Löwdin's method, and our own script averages over energy, so counts and shares are approximate.", "A shell's centre is the mean energy of the middle 80% of its filled states, over all its element's atoms, and its marks are the means around their 10% and 90% points. Its count includes its share of the bonds, so a formally empty shell has one too.", "Energies are from the Fermi level, and states are counted down to −12 eV, or −17 for In 5s and In 5p. A shell may have gaps between its marks, so its centre is a mean and needn't be a level. Weight in a distant band can pull a mark far out, and the centre too.", "Densities of states are of both spins, and are converged to about 5%, except beside narrow peaks and in dips. Those at the Fermi level are averaged over about 0.1 eV, so beside a steep edge they take in its tail.", "The empty d shell of Ca is projected on for the shares, and not for the counts.", "The d shell of Ca is wide enough to take in part of the neighbours' states, so its weight at the Fermi level can be too high.", "These states are calculated without spin–orbit coupling, which would split Au 5d and In 5p."], "caution": "Some of these results are doubtful; see the notes after them.", "structure": {"cell": {"a": 7.181, "c": 5.445}, "sites": [["Ca", "2a", 0, 0, 0], ["Au", "2c", 0, 0.5, 0.25], ["Au", "8g", 0.3044, 0.3044, 0], ["In", "2d", 0, 0.5, 0.75]], "relaxed_in": "r²SCAN", "starting_structure": "a calculated one, made by putting other elements into a structure from the Materials Project or the Crystallography Open Database and relaxing it with the learned potential PET-OMat"}, "values": {"filled_shells": {"Au 5d": {"electrons_per_atom": 9.7, "centre_eV": -4.61, "lower_mark_eV": -6.1, "upper_mark_eV": -2.9}, "In 5s": {"electrons_per_atom": 1.4, "centre_eV": -6.39, "lower_mark_eV": -9.1, "upper_mark_eV": -1.4}, "In 5p": {"electrons_per_atom": 2.6, "centre_eV": -4.06, "lower_mark_eV": -7.0, "upper_mark_eV": -0.6}}, "states_at_the_fermi_level_per_eV_per_atom": 0.31, "mean_states_per_eV_per_atom_in_ranges_from_the_fermi_level": {"−1.5 to 0 eV": 0.27, "−0.3 to 0 eV": 0.33, "0 to 0.3 eV": 0.29, "0 to 1.5 eV": 0.32}, "shares_at_the_fermi_level_percent": {"In 5p": 18, "Ca 3d": 18, "Au 5d": 16, "In 5s": 4, "the rest": 44}, "states_at_the_fermi_level_per_eV_per_atom_of_its_element": {"Ca 3d": 0.39, "Au 5d": 0.067, "In 5s": 0.08, "In 5p": 0.39}}, "ground_state": {"method": "r²SCAN", "program": "our DFT code", "energy_above_hull_meV_per_atom": 0, "magnetic_order": "none"}, "notes_on_the_results": {"notes": ["Within 1.5 eV of the Fermi level the density of states, per eV and atom and averaged over about 0.1 eV, is highest (0.39) at +0.55 eV. Within 1.5 eV of the Fermi level it is lowest (0.17) at −1.00 eV.", "The rest of the states lies in shells that aren't named, such as most elements' outer s, or in no orbital, as between the atoms. At the Fermi level it is so large that the named shells are a poor description. Most metals' empty p shells aren't projected on, so their neighbours' counts and shares take in part of that weight."]}, "run_times": {"this_property": ["Our DFT code, r²SCAN single point with density of states, 2 runs (7 atoms, 8×8×8 k-mesh, 15×15×15 k-mesh for the density of states): 27 to 29 s each on 16 vCPUs (AMD EPYC).", "Of these, the runs added for the analysis of the shells (methods run: r²SCAN) used 7.2 vCPU-minutes.", "Of these, the runs added for the analysis of the Fermi level (methods run: r²SCAN) used 7.7 vCPU-minutes.", "A calculation may also rest on runs that weren't added for it."]}}